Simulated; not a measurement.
{"formula": "BaAg2MgV2O8", "space_group": "P-3", "property": "point defect", "of": {"defect": "Ba on Ag's site"}, "method": {"name": "r²SCAN supercell at one k-point, searched from several starting structures in PBEsol, corrected for its size, and set against HSE06's band edges", "program": "VASP 6.6.1, with our DFT code for the band edges and the permittivity, and pydefect 0.10.1 for the correction"}, "notes": ["Charges from +1 to −3 were calculated, in a supercell of 84 atoms whose images lie 9.5 Å apart. There, at one mean-value k-point, away from Γ, VASP relaxed 18 defect structures with PBEsol, and then, with r²SCAN, the best at each charge that the defect held. A relaxation stops, often at its first step in the second functional, once it is predicted to gain under 4 meV more in the first or 8 meV in the second, and that gain is counted. One that runs out of steps may have up to 50 meV left. The size correction (after Kumagai and Oba) uses a static permittivity of 10.4 to 16.7 by axis.", "The remaining notes are on the crystal's structure and ground state.", "r²SCAN puts Cu's and Ag's filled d levels too high, so such a compound's gap is typically 0.8 to 1.5 eV too narrow, and can close."], "caution": "Some of these results are doubtful; see the notes after them.", "values": {"host_band_gap_eV": 4.42, "stable_charges": [1, 0], "further_charges_may_be_stable": true, "transition_levels": [{"charges": "+1/0", "above_valence_band_eV": 3.54, "below_conduction_band_eV": 0.89}], "formation_energy_with_fermi_level_at_valence_band_top_eV": {"+1": 0.21, "0": 3.74}, "formation_energy_with_fermi_level_in_mid_gap_eV": 2.42, "growth_for_these_energies": {"chemical_potentials_from_elements_at_0_K_eV": {"Ba": -7.05, "Ag": 0.0}, "in_equilibrium_with": ["elemental Ag", "solid BaMg₂V₂O₈ from the Materials Project", "solid Ba₂V₂O₇ from the Materials Project", "solid Mg₂V₂O₇ from the Materials Project"]}, "opposite_growth": {"chemical_potentials_from_elements_at_0_K_eV": {"Ba": -7.07, "Ag": 0.0}, "in_equilibrium_with": ["elemental Ag", "solid Ba₂V₂O₇ from the Materials Project", "solid Mg₂V₂O₇ from the Materials Project", "solid AgVO₃ from the Materials Project"], "adds_to_formation_energy_eV": 0.02}, "unpaired_electrons": {"+1": 0, "0": 1}, "capture_of_a_carrier": {"charge_before": 0, "captures": "hole", "zero_phonon_line_eV": 3.54, "relaxation_energy_eV": 0.89, "mean_phonon_energy_meV": 73, "huang_rhys_factor": 12.2, "classical_barrier_to_nonradiative_capture_eV": 1.96, "emission_peak_if_radiative_eV": 2.64, "emission_width_at_300_K_eV": 0.64}}, "structure": {"cell": {"a": 5.509, "c": 7.215}, "sites": [["Ag", "2d", "1/3", "2/3", 0.3175], ["Ba", "1a", 0, 0, 0], ["Mg", "1b", 0, 0, 0.5], ["V", "2d", "1/3", "2/3", 0.7489], ["O", "2d", "1/3", "2/3", 0.9815], ["O", "6g", 0.0897, 0.3331, 0.6757]], "relaxed_in": "r²SCAN", "starting_structure": "a calculated one from the Materials Cloud three-dimensional crystals database, as copied in the data set Massive Atomic Diversity"}, "ground_state": {"method": "r²SCAN", "program": "our DFT code", "energy_above_hull_meV_per_atom": 0, "magnetic_order": "none"}, "notes_on_the_results": {"notes": ["Aligned by the mean electrostatic potential, HSE06's valence-band top lies 0.80 eV below r²SCAN's, and its conduction-band bottom 0.43 eV above r²SCAN's, whose gap is 3.20 eV with the supercell's settings. Unless it is said below, a deep level stays put while those edges move, so its depth changes by that edge's shift.", "At a charge of +1, it has 10 O at 2.54 to 3.02 Å and 1 V at 3.10 Å, where Ag had 10 O at 2.33 to 3.18 Å and 1 V at 3.11 Å. At a charge of 0, with one unpaired electron and 88% of the atoms' spin on one V, it has 10 O at 2.56 to 3.05 Å and 1 V at 3.08 Å, where Ag had 7 O at 2.33 to 3.18 Å and 1 V at 3.11 Å, and lies 0.3 Å off the site. At a charge of −1, with two unpaired electrons and 84% of the atoms' spin on two V, it has 10 O at 2.56 to 3.07 Å and 1 V at 3.11 Å, where Ag had 9 O at 2.33 to 3.18 Å and 1 V at 3.11 Å, and lies 0.3 Å off the site. At a charge of −2, with one unpaired electron and 88% of the atoms' spin on three V, it has 9 O at 2.53 to 3.08 Å, where Ag had 7 O at 2.33 to 3.18 Å, and lies 0.3 Å off the site.", "By these energies the crystal can't form from O₂ at 1000 K and 1 bar (−1.10 eV for O), so the growth that needs the least of that gas is taken, whether or not it is the best.", "At a charge of 0 the defect can capture a hole from the valence-band top, which frees 3.54 eV. The atoms then move, by 2.8 amu^½ Å in mass-weighted distance, and give 0.89 eV to phonons, so the emission peaks at 2.64 eV. Of that relaxation, 0.22 eV is the correction for the cell's size, mostly for the ions' polarisation beyond it. The motion and its forces are only those within the cell. By the forces that set off that motion, the phonons' mean energy is 73 meV, and so the Huang–Rhys factor is 12. That makes the band 0.60 eV wide at half its height in the cold, and 0.64 eV at 300 K. The two states' parabolas cross 2.0 eV up, which is the classical barrier to capture without light. Any error in HSE06's gap passes into these energies. Stiff modes rule the phonons' mean energy, so the Huang–Rhys factor is a lower bound. The hole is taken from its band's edge, though by this method it first traps itself in this crystal, by 0.67 eV, which would lower the zero-phonon line by as much. In our tests in GaN, this method's emission peaks were 0.15 to 0.9 eV too low.", "At a charge of −1, but for the move of the conduction-band bottom to HSE06's, electrons are bound hardly more deeply than in the perfect crystal, if at all, and may lie on the host. So that charge isn't counted. Whether a charge more negative than 0 is stable isn't known, since that turns on an energy that this method can't give.", "These numbers aren't settled, and are only for information. With the Fermi level at the valence-band top, the formation energy came out at 7.49 eV at a charge of −1 and 11.48 eV at −2. Counted from the valence-band top, the runs put the level (0/−1) at 3.75 eV and the level (−1/−2) at 3.99 eV.", "Each charge's spin was chosen at a k-point that splits degenerate levels, and in PBEsol unless another came close there, so a higher one may be the true one. This Ba has its usual valence at a charge of +1, so at −2 the last electrons may be trapped on the host's atoms beside it. Only the nearest neighbours are listed, so longer bonds may be left out. In such a compound of V, HSE06's gap may be too wide as well as too narrow, and the levels' depths err with it. The edges' error also passes into the formation energies of charged states, and of those with a shallow or localised carrier."], "on_the_method": {"known_error": "This sort of defect wasn't checked systematically, but donors' levels deeper than 0.1 eV were 0.4 eV from measured ones on average, and anion vacancies' 0.6 eV; formation energies were 0.5 eV off for Schottky and Frenkel pairs, nearly all in halides, and a like calculation of neutral oxygen vacancies was 0.8 eV off."}}, "run_times": {"this_property": ["Our DFT code, r²SCAN single point (14 atoms, 4×4×4 k-mesh): 8 s on 4 vCPUs (AMD EPYC).", "Our DFT code, HSE06 single point with band energies (14 atoms, 24 k-points, bands at 2 k-points): 29 s on 16 vCPUs (AMD EPYC).", "Our DFT code, r²SCAN single point with band energies (14 atoms, 108 k-points, bands at 4 k-points): 10 s on 4 vCPUs (AMD EPYC).", "Our DFT code, r²SCAN DFPT Γ-point phonons, permittivity and Born charges with their ground state (14 atoms, 4×4×4 k-mesh, further k-points of its own for the field's response): 22 s on 16 vCPUs (AMD EPYC).", "Our DFT code, r²SCAN DFPT Γ-point phonons with their ground state (14 atoms, 192 k-points): 46 s on 16 vCPUs (AMD EPYC).", "pydefect, finite-size charge corrections, 21 runs: 2 to 3 s each on 4 vCPUs (AMD EPYC), summing to 51 s.", "Its runs, timed or not, include those on the perfect crystal, and any on an element, but not those behind its hull of competing phases."]}}